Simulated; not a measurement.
{"formula": "Ti4N", "space_group": "Pm-3m", "property": "relaxed structure and formation energy", "method": {"name": "r²SCAN", "program": "dft", "known_error": "On compounds other than oxides and halides in our tests, it missed measured formation enthalpies by 0.06 eV per atom and volumes by 1.6% on average. Its competing phases and elements may have used one too. Put on one zero, their energies agreed within 0.13 meV per atom in nine of ten, but about one magnetic run in fifty ended in another state."}, "notes": ["A learned potential took the relaxation's first steps, and DFT finished it. No distortion of lower symmetry was looked for, except any that an order of spins or orbitals brings, so the crystal may be unstable against one.", "The hull is built from a list of measured and predicted phases of these elements, in the same method. Most of those were relaxed by a learned potential and then loosely by DFT, which in a few left the potential's cell as it was.", "In our tests the cohesive energies of 22 transition metals missed by 0.4 eV per atom on average, and a compound carries its elements' errors in proportion.", "The states at the Fermi level are averaged over about 0.1 eV.", "A label such as Ti1 counts that element's sites, in the structure's order.", "The formation energy is relative to ω-Ti (lower in r²SCAN than its usual form) and N₂ molecules."], "caution": "Some of these results are doubtful; see the notes after them.", "values": {"formation_energy_eV_per_atom": -0.816, "energy_above_hull_meV_per_atom": 58, "cohesive_energy_eV_per_atom": 5.52, "band_gap_eV": 0.0, "states_at_fermi_level_per_eV_per_atom": 0.64, "unenhanced_sommerfeld_coefficient_mJ_per_K2_per_mol_of_atoms": 1.51, "density_g_per_cm3": 4.75, "volume_Å3_per_atom": 14.36, "magnetic_order": "antiferromagnetic", "kind_of_order_is_decided_in_this_method": true, "net_moment_μB_per_formula_unit": 0.0, "dimensions_of_bonding": 3, "is_polar": false, "nearest_neighbours_Å": {"Ti–N": 2.08, "Ti–Ti": 2.94}, "neighbours": {"Ti1": "12 Ti at 2.94 Å [cuboctahedron]", "Ti2": "2 N at 2.08 Å (180° apart) and 12 Ti at 2.94 Å", "N": "6 Ti at 2.08 Å [NTi₆ octahedron]"}, "lowest_mixture_of_other_formulas": [{"formula": "Ti2N", "space_group": "P4_2/mnm", "share_of_atoms": 0.6, "formation_energy_eV_per_atom": -1.458, "structure_is_from": "the Materials Project"}, {"formula": "Ti", "share_of_atoms": 0.4}], "energy_above_that_mixture_meV_per_atom": 58}, "structure": {"cell": {"a": 4.156}, "sites": [["Ti", "1a", 0, 0, 0], ["Ti", "3c", 0, 0.5, 0.5], ["N", "1b", 0.5, 0.5, 0.5]], "relaxed_in": "r²SCAN", "before_relaxation": {"source": "a calculated one from the Alexandria database", "space_group": "Pm-3m", "cell": {"a": 4.169}, "sites": [["Ti", "1a", 0, 0, 0], ["Ti", "3c", 0, 0.5, 0.5], ["N", "1b", 0.5, 0.5, 0.5]]}}, "notes_on_the_results": {"notes": ["Another structure of this formula, one from Alexandria in space group P2/m, lies 30 meV per atom below the crystal. That structure has a formation energy of −0.847 eV per atom and 14.5 Å³ per atom, and is listed with 5 atoms in its primitive cell. On its own mesh of k-points, that structure's gap is zero in r²SCAN.", "DFT often gives a metal weak moments that the real one lacks, so this one's may not be real."]}, "run_times": {"relaxation_and_ground_state": ["The learned potential PET-MAD, first guess at the structure, which DFT may not use (5 atoms): 10 s on 4 vCPUs (AMD EPYC).", "r²SCAN single point, 16 runs: from 5 s (5 atoms, 500 k-points, light settings) to 26 s (10 atoms, 250 k-points, spin-polarised, light settings) on 4 vCPUs (AMD EPYC), summing to 3.2 min.", "r²SCAN relaxation, 2 runs (5 atoms, 5 steps): 7 s (9×9×9 k-mesh) and 8 s (500 k-points) on 4 vCPUs (AMD EPYC).", "r²SCAN single point with band energies (10 atoms, 9×9×9 k-mesh, bands at 68 k-points, spin-polarised): 13 s on 16 vCPUs (AMD EPYC).", "Together these used 18 vCPU-minutes."]}}